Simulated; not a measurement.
{"formula": "La6CuSe5", "space_group": "C2/m", "property": "plasma frequency and Fermi velocity", "method": {"name": "r²SCAN+rVV10", "program": "The DFT code and BoltzTraP2 26.3.1", "known_error": "In our tests on 28 metals, its plasma frequencies missed the measured ones by 13% in the median and were mostly too high, most of all in the magnets Fe and FeSn, at 1.7 and 2.6 times the measured."}, "notes": ["BoltzTraP2 interpolated the bands from 1241 irreducible k-points. The sums over the Fermi surface are at 300 K, without spin–orbit coupling. The plasma frequency is Drude's, unscreened. All electrons are taken to have one mean free path λ, which isn't calculated. Correlations that make electrons heavier are left out."], "values": {"plasma_frequency_eV": 2.08, "rms_fermi_velocity_1e5_m_per_s": 2.88, "resistivity_times_mean_free_path_1e-16_ohm_m2": 35.9, "lowest_plasma_frequency_eV": 1.91, "highest_plasma_frequency_eV": 2.24, "resistivity_times_mean_free_path_along_best_axis_1e-16_ohm_m2": 31.0, "resistivity_times_mean_free_path_along_worst_axis_1e-16_ohm_m2": 41.5}, "structure": {"cell": {"a": 7.457, "b": 12.897, "c": 7.449, "beta": 109.54}, "sites": [["La", "4i", 0.2462, 0, 0.7519], ["La", "8j", 0.2459, 0.1645, 0.2461], ["Cu", "2a", 0, 0, 0], ["Se", "2d", 0, 0.5, 0.5], ["Se", "4g", 0, 0.3342, 0], ["Se", "4h", 0, 0.1702, 0.5]], "relaxed_in": "r²SCAN+rVV10", "starting_structure": "a calculated one from the Alexandria database"}, "ground_state": {"method": "r²SCAN+rVV10", "program": "dft", "energy_above_hull_meV_per_atom": 20, "magnetic_order": "none"}, "notes_on_the_results": {"notes": ["The plasma frequency is 2.24 eV at 4° from [101], 2.07 at 4° from [10−1] and 1.91 along b, with a root mean square of 2.08. On their own k-mesh, these sums have 0.56 states per eV and atom at the Fermi level.", "The resistivity times λ is 31.0 × 10⁻¹⁶ Ω m² at 3° from [101], 36.8 at 3° from [10−1] and 41.5 along b, with a harmonic mean of 35.9."]}, "run_times": {"this_property": ["r²SCAN+rVV10 single point with band energies, 7 runs (12 atoms, 135 k-points): from 19 s (bands at 77 k-points) to 2.2 min (bands at 1,241 k-points) on 16 vCPUs (AMD EPYC), summing to 6.3 min.", "BoltzTraP2, band interpolation and Boltzmann transport, 4 runs (12 atoms, 7 bands): from 2 s (77 irreducible k-points) to 8 s (1,241 irreducible k-points) on 4 vCPUs (AMD EPYC), summing to 17 s.", "Together these used 1.7 vCPU-hours."]}}